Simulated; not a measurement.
{"formula": "Zn2SnTa2O8", "space_group": "C2/c", "property": "refractive index and optical absorption", "method": {"name": "r²SCAN by independent particles, moved to HSE06's gap, without excitons, local fields, phonons or spin–orbit coupling", "program": "dft", "known_error": "In our tests on 54 crystals with direct gaps over 1.2 eV, it missed the refractive index measured below the gap by 3% on average, while Abbe numbers were about a quarter too high, and absorption near the edge was often only half the measured."}, "notes": ["The onsets share the error of HSE06's gap. In our tests on 25 oxides of early transition metals to which it gave 2 to 4 eV, HSE06 missed the measured gap, mostly an edge of absorption, by 0.4 eV on average, and was usually too wide.", "Coordinates of k are in the reciprocal axes of the conventional cell.", "The remaining notes are on the crystal's structure and ground state.", "The gap in r²SCAN is typically 20 to 30% too narrow, by our tests."], "structure": {"cell": {"a": 20.809, "b": 5.871, "c": 5.381, "beta": 92.55}, "sites": [["Zn", "8f", 0.2211, 0.151, 0.2226], ["Sn", "4e", 0, 0.185, 0.25], ["Ta", "8f", 0.126, 0.3408, 0.7149], ["O", "8f", 0.0692, 0.1136, 0.6157], ["O", "8f", 0.0822, 0.4126, 0.0193], ["O", "8f", 0.1825, 0.3877, 0.4173], ["O", "8f", 0.199, 0.1496, 0.8539]], "relaxed_in": "r²SCAN", "starting_structure": "a calculated one from the Materials Project"}, "values": {"refractive_index_at_long_wavelengths": 2.19, "electronic_permittivity": 4.81, "refractive_index_at_589_nm": 2.28, "refractive_index_at_589_nm_by_polarisation": {"along b": 2.24, "at 15° from c": 2.26, "at 17° from a": 2.32}, "birefringence_at_long_wavelengths": 0.063, "birefringence_at_589_nm": 0.08, "abbe_number": 19, "onset_of_direct_absorption_at_1_per_μm_eV": 3.79, "onset_above_band_gap_eV": 0.09, "onset_of_direct_absorption_at_10_per_μm_eV": 3.89, "direct_absorption_at_589_nm_per_μm": 0, "efficiency_of_an_ideal_solar_cell_0.5_μm_thick_by_direct_absorption_percent": 0.3}, "ground_state": {"method": "r²SCAN", "program": "dft", "energy_above_hull_meV_per_atom": 73, "magnetic_order": "none"}, "notes_on_the_results": {"notes": ["Every transition is moved up by 0.74 eV, which makes the least direct gap 3.72 eV, as in HSE06. The band gap in HSE06 is 3.70 eV, and without phonons nothing is absorbed between the two.", "The transition across r²SCAN's least direct gap, at the zone-boundary point k = (1, 0, 0), is forbidden or nearly so: its Kane energy 2|p|²/m is under 0.01 eV. The first transition at that point whose mean Kane energy is 1 eV or more lies 0.10 eV higher.", "The polarisations' onsets lie close together: their spread, from where one reaches 1 per μm to where all do, is 0.04 eV.", "Up to 11 eV, the mean ε₂, smoothed by 0.1 eV, has peaks of 4.1 at 4.7 eV and 7.0 at 6.9 eV."]}, "run_times": {"this_property": ["HSE06 single point with band energies (26 atoms, 36 k-points, bands at 6 k-points): 39 s on 16 vCPUs (AMD EPYC).", "r²SCAN single point with independent-particle optics (26 atoms, 48 k-points, 24-point k-mesh for the optics, 205 bands, k·p interpolation between the k-points): 1.9 min on 4 vCPUs (AMD EPYC).", "r²SCAN single point with independent-particle optics (26 atoms, 48 k-points, 1 k-point for the optics, 60 empty bands): 35 s on 4 vCPUs (AMD EPYC).", "Together these used 20 vCPU-minutes."]}}